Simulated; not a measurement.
{"formula": "TlYTe2", "space_group": "R-3m", "property": "relaxed structure and formation energy", "method": {"name": "r²SCAN+rVV10", "program": "our DFT code", "known_error": "On compounds with a large volume per atom in our tests, it missed measured formation enthalpies by 0.06 eV per atom and volumes by 1.7% on average. Its competing phases and elements may have used one too. Put on one zero, their energies agreed within 0.13 meV per atom in nine of ten, but about one magnetic run in fifty ended in another state."}, "notes": ["A learned potential took the relaxation's first steps, and DFT finished it. No distortion of lower symmetry was looked for, except any that an order of spins or orbitals brings, so the crystal may be unstable against one.", "The values with spin–orbit coupling rest on a further run, with no atom moved. All the others leave it out. In our tests on six compounds, our DFT code and VASP differed by 0.01 eV per atom on average in the coupling's effect on the formation energy.", "The hull is built from a list of measured and predicted phases of these elements, in the same method. Most of those were relaxed by a learned potential and then loosely by DFT, which in a few left the potential's cell as it was.", "In our tests the cohesive energies of 22 transition metals missed by 0.4 eV per atom on average, and a compound carries its elements' errors in proportion.", "Without spin–orbit coupling, which lowers free atoms of Tl, Pb, Bi and Po, the cohesive energy is too high.", "The formation energy is relative to hcp Tl, hcp Y (ferromagnetic in r²SCAN+rVV10, unlike the real metal; the moments lower that metal by about 40 meV per Y atom) and trigonal Te.", "Our list of phases has no other structure of this formula, so none was compared.", "Without spin–orbit coupling, a narrow gap in r²SCAN+rVV10 of a compound of Sb, Te, Hg or Tl can be too wide as well as too narrow.", "With spin–orbit coupling a gap in r²SCAN+rVV10 is usually too narrow, so it needn't be nearer the real one than the gap without."], "values": {"formation_energy_eV_per_atom": -1.244, "energy_above_hull_meV_per_atom": 0, "cohesive_energy_eV_per_atom": 4.17, "band_gap_eV": 0.77, "gap_is_direct": false, "least_direct_gap_eV": 1.55, "density_g_per_cm3": 6.68, "volume_Å3_per_atom": 34.11, "magnetic_order": "none", "formation_energy_with_spin_orbit_eV_per_atom": -1.204, "band_gap_with_spin_orbit_eV": 0.66, "least_direct_gap_with_spin_orbit_eV": 1.41, "dimensions_of_bonding": 3, "is_polar": false, "nearest_neighbours_Å": {"Y–Te": 3.09, "Tl–Te": 3.43}, "neighbours": {"Tl": "6 Te at 3.43 Å [TlTe₆ octahedron, angles 80 to 100°]", "Y": "6 Te at 3.09 Å [YTe₆ octahedron]", "Te": "3 Y at 3.09 Å and 3 Tl at 3.43 Å"}, "lowest_mixture_of_other_formulas": [{"formula": "Y2Te3", "space_group": "Fddd", "share_of_atoms": 0.556, "formation_energy_eV_per_atom": -1.685, "structure_is_from": "the Materials Project"}, {"formula": "Tl9YTe6", "space_group": "I4/m", "share_of_atoms": 0.444, "formation_energy_eV_per_atom": -0.573, "structure_is_by_analogy": true}], "energy_above_that_mixture_meV_per_atom": -53}, "measured": ["Measured: density 6.49 g/cm³ (α-NaFeO2 type, X-ray density)."], "structure": {"cell": {"a": 4.414, "c": 24.259}, "sites": [["Tl", "3a", 0, 0, 0], ["Y", "3b", 0, 0, 0.5], ["Te", "6c", 0, 0, 0.2386]], "relaxed_in": "r²SCAN+rVV10", "before_relaxation": {"source": "a calculated one from the Materials Project", "space_group": "R-3m", "cell": {"a": 4.458, "c": 24.398}, "sites": [["Tl", "3a", 0, 0, 0], ["Y", "3b", 0, 0, 0.5], ["Te", "6c", 0, 0, 0.2378]]}}, "notes_on_the_results": {"notes": ["Through its 6 Te, Tl shares edges with 6 Tl and 6 Y, and corners with 6 Y. Through its 6 Te, Y shares edges with 6 Tl and 6 Y, and corners with 6 Tl.", "The relaxed crystal is itself among the listed phases, one from the Materials Project, and the Materials Project or the COD lists a sample in its space group.", "No moments survive from a start with parallel spins.", "The band gap is indirect, from the zone-boundary point k = (0, 0, 1.5) to the zone-boundary point k = (0, 0.5, 1). The least direct gap lies at the zone-boundary point k = (0, 0, 1.5). Here k is in the reciprocal axes of the conventional cell."]}, "run_times": {"relaxation_and_ground_state": ["Our DFT code, r²SCAN+rVV10 single point, 2 runs (4 atoms): 5 s (100 k-points) and 7 s (64 k-points, spin-polarised) on 4 vCPUs (AMD EPYC).", "Our DFT code, r²SCAN+rVV10 relaxation, 2 runs (4 atoms, 5 steps): 9 s (64 k-points) and 13 s (338 k-points) on 4 vCPUs (AMD EPYC).", "Our DFT code, r²SCAN+rVV10 single point with band energies, 2 runs (4 atoms, 196 k-points): 5 s (bands at 8 k-points) and 10 s (bands at 99 k-points) on 4 vCPUs (AMD EPYC).", "Our DFT code, r²SCAN+rVV10+SOC single point with band energies (4 atoms, 100 k-points, bands at 10 k-points): 8 s on 4 vCPUs (AMD EPYC).", "Our DFT code, r²SCAN+rVV10+SOC single point with band energies (4 atoms, 100 k-points, with a search for the band edges over many further k-points): 6 s on 16 vCPUs (AMD EPYC).", "Together these used 5.4 vCPU-minutes."]}}